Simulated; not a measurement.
{"series": "N2H4* + CH3O* → CH3OH* + NH2NH*, on the clean faces of conductors", "what_changes": "the face", "about": "These values are gathered from the members' own records, and the series may have further members that aren't given here. A pair of members is compared in the methods that have both. The methods disagree on it if two put it in opposite orders, each by more than any stated margin, and it's otherwise too close to tell if one is within that margin. Signs are counted likewise. A percentage is null where the mean size is within the margin. Agreement between methods doesn't show that they're right.", "quantities": [{"quantity": "the reaction's energy, in eV", "methods_and_checks": ["Plane-wave PAW DFT. rev-vdW-DF2 made the structures and vibrations, from starts that learned potentials proposed, and r²SCAN+rVV10, optB88-vdW and RPBE are single points on those structures. optB88-vdW is close kin to rev-vdW-DF2, so their agreement shows little, and RPBE has no dispersion, so it binds large fragments too weakly. A star marks what is adsorbed. Each fragment is alone in its cell on a clean face, where a film that grows is crowded and rough. Energies are electronic, with no zero-point energy unless they say so. Against 9 binding energies of H, O and small molecules on Ru, Rh and Ir, derived from measurements, the mean absolute error was 0.33 eV (29% of the mean size) in rev-vdW-DF2, 0.49 (43%) in r²SCAN+rVV10, 0.33 (29%) in optB88-vdW and 0.29 (25%) in RPBE. In rev-vdW-DF2, all of them were too strong. RPBE's error is mostly that of NH₃ and two alkanes, which it binds too weakly or not at all. In rev-vdW-DF2, 7 differences between them of over 0.2 eV (0.61 on average) were 25% off, and 100% had the right sign. So rev-vdW-DF2 missed our pass mark (0.2 eV and 25%, with differences under 50% off and 85% right in sign). Trends between faces are barely tested. No measured case had a halogen, a precursor or a large ligand, or was on Mo or a compound."], "members": [{"member": "HfN(100)", "rev-vdW-DF2": 0.67, "r²SCAN+rVV10": 0.69, "optB88-vdW": 0.67, "RPBE": 0.69}, {"member": "ε-TaN(10-11)", "rev-vdW-DF2": 0.34, "r²SCAN+rVV10": 0.36, "optB88-vdW": 0.35, "RPBE": 0.24}], "agreement": {"margin": 0.05, "all methods but RPBE": {"on_each_member's_sign": {"agree": 2, "disagree": 0}, "on_each_pair's_order": {"agree": 1, "disagree": 0}}, "all methods": {"on_each_member's_sign": {"agree": 2, "disagree": 0}, "on_each_pair's_order": {"agree": 1, "disagree": 0}}, "r²SCAN+rVV10 against rev-vdW-DF2": {"on_each_member's_sign": {"agree": 2, "disagree": 0}, "on_each_pair's_order": {"agree": 1, "disagree": 0}, "mean_difference": 0.02, "mean_absolute_difference_as_percent_of_the_mean_size": 4.0, "mean_absolute_difference_in_changes_between_members_as_percent_of_their_mean_size": 0.0}, "optB88-vdW against rev-vdW-DF2": {"on_each_member's_sign": {"agree": 2, "disagree": 0}, "on_each_pair's_order": {"agree": 1, "disagree": 0}, "mean_difference": 0.005, "mean_absolute_difference_as_percent_of_the_mean_size": 1.0, "mean_absolute_difference_in_changes_between_members_as_percent_of_their_mean_size": 3.0}, "RPBE against rev-vdW-DF2": {"on_each_member's_sign": {"agree": 2, "disagree": 0}, "on_each_pair's_order": {"agree": 1, "disagree": 0}, "mean_difference": -0.04, "mean_absolute_difference_as_percent_of_the_mean_size": 11.9, "mean_absolute_difference_in_changes_between_members_as_percent_of_their_mean_size": 36.4}}}, {"quantity": "the barrier, as the rise from the reactants to the highest of them, the top and the products, in eV", "methods_and_checks": ["Plane-wave PAW DFT. rev-vdW-DF2 made the structures and vibrations, from starts that learned potentials proposed, and r²SCAN+rVV10, optB88-vdW and RPBE are single points on those structures. optB88-vdW is close kin to rev-vdW-DF2, so their agreement shows little, and RPBE has no dispersion, so it binds large fragments too weakly. A star marks what is adsorbed. Each fragment is alone in its cell on a clean face, where a film that grows is crowded and rough. Energies are electronic, with no zero-point energy unless they say so. Against 15 barriers of small molecules on Ru, Rh, Ir and NiAl, derived from measurements (three are those of functionals that match molecular beams, one of them RPBE), the mean absolute error was 0.41 eV (46% of the mean size) in rev-vdW-DF2, 0.50 (55%) in r²SCAN+rVV10, 0.35 (39%) in optB88-vdW and 0.16 (18%) in RPBE. On average rev-vdW-DF2 put the 7 from the gas 0.56 eV (77%) too low, the 5 splittings on the surface 0.29 eV (31%) too low and the 3 recombinations 0.28 eV (22%) too high. In rev-vdW-DF2, 29 differences between them of over 0.2 eV (0.87 on average) were 58% off, and 86% had the right sign. So rev-vdW-DF2 missed our pass mark (0.2 eV and 25%, with differences under 50% off and 85% right in sign). RPBE met it. Trends between faces are barely tested. No measured case had a halogen, a precursor or a large ligand, or was on Mo or a silicide."], "members": [{"member": "HfN(100)", "note": "The minimum just before the top, with the reactants side by side, lies 0.33 eV below them apart, so the barrier from there is that much higher.", "rev-vdW-DF2": 0.67, "r²SCAN+rVV10": 0.7, "optB88-vdW": 0.67, "RPBE": 0.73}, {"member": "ε-TaN(10-11)", "r²SCAN+rVV10": 1.17, "RPBE": 1.02}]}]}